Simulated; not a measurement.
{"formula": "FeWO4", "space_group": "P2/c", "property": "relaxed structure and ground state", "method": {"name": "r²SCAN", "program": "VASP 6.6.1", "in_general": "The crystal is relaxed with density functional theory in VASP, a plane-wave PAW code, using r²SCAN, a meta-GGA functional, with spin. DFT starts from a learned potential's guess (PET-MAD or PET-OMat) where that lies near the starting structure, and from the starting structure too where the guess goes far. A few collinear magnetic orders are tried wherever a moment survives, and the relaxation keeps the starting symmetry unless such an order lowers it. All this is at 0 K, for perfectly ordered crystals, without zero-point energy, spin–orbit coupling, a Hubbard U or long-range dispersion forces. VASP gives the energies, forces and stresses, and our own optimiser moves the atoms and the cell, with the stress corrected for the finite cutoff."}, "values": {"volume_Å3_per_atom": 11.02, "density_g_per_cm3": 7.63, "formation_energy_eV_per_atom": -2.053, "cohesive_energy_eV_per_atom": 6.03, "band_gap_eV": 0.35, "least_direct_gap_eV": 0.35, "magnetic_order": "antiferromagnetic", "net_spin_moment_μB_per_formula_unit": 0.0, "largest_atomic_spin_moment_μB": 3.41}, "structure": {"cell": {"a": 4.692, "b": 5.69, "c": 4.953, "beta": 89.56}, "sites": [["Fe", "2e", 0, 0.1646, 0.25], ["W", "2f", 0.5, 0.6792, 0.25], ["O", "4g", 0.2436, 0.1241, 0.6028], ["O", "4g", 0.2833, 0.3913, 0.0694]], "relaxed_in": "r²SCAN", "starting_structure": "a measured one from the Crystallography Open Database", "before_relaxation": {"space_group": "P2/c", "cell": {"a": 4.73, "b": 5.703, "c": 4.952, "beta": 90}, "sites": [["Fe", "2e", 0, 0.1744, 0.25], ["W", "2f", 0.5, 0.6799, 0.25], ["O", "4g", 0.2462, 0.1256, 0.6096], ["O", "4g", 0.2841, 0.395, 0.066]]}}, "measured": ["Measured at an unlisted temperature: a = 4.730 Å, b = 5.703 Å, c = 4.952 Å and β = 90.00° (Zeitschrift für Kristallographie 124, 192, 1967; COD 9008124). The relaxed volume is 1.0% smaller. In the measured cell, the relaxed fractional coordinates put every atom within 0.06 Å of its measured place."], "notes_on_the_results": {"notes": ["Relaxed FeWO₄: space group P2/c, 12 atoms in the primitive cell, 11.02 Å³ per atom, 7.63 g/cm³", "Neighbours: Fe has 6 O (2 at 2.05, 2 at 2.11 and 2 at 2.13 Å) [FeO₆ octahedron, angles 79 to 102°]. W has 6 O (2 at 1.80, 2 at 1.92 and 2 at 2.13 Å) [WO₆ octahedron, uneven bonds, angles 75 to 103°]. O1 has 1 W at 1.80 Å and 2 Fe at 2.11 and 2.13 Å. O2 has 2 W at 1.92 and 2.13 Å and 1 Fe at 2.05 Å. The shortest Fe–Fe distance is 3.11 Å, W–W 3.21 Å and Fe–W 3.51 Å.", "Formation energy: −2.053 eV per atom, from ferromagnetic bcc Fe (space group Im-3m), bcc W (space group Im-3m) and O₂ molecules.", "Cohesive energy: 6.03 eV per atom, from free atoms. The elements' own are Fe 4.66, W 7.98, O 2.81. These all leave out spin–orbit coupling, which usually lowers a free atom's energy more than a bound one's, and so would probably lower the crystal's cohesive energy by up to about 0.07 eV per atom.", "Magnetism: antiferromagnetic, with no net moment. Spins are parallel out to 4.55 Å, and opposed in half of the Fe–Fe pairs at 4.69 Å and in none at 4.95 Å. The spins form (100) layers 4.7 Å apart, two up and two down. The moments within atomic spheres, whose radii are about 0.4 of each atom's shortest bond and so grow with it, are Fe ±3.41, O1 ±0.05, O2 ±0.04 μB.", "This is the lowest state found from 16 collinear starts. On the structure to which parallel spins first relaxed, rougher runs with fewer k-points give the states these energies in meV per Fe, by the share of Fe–Fe pairs that are opposed: this order (none at 3.12 Å, half at 4.71 Å and 1/3 at 5.65 Å), −11.1; parallel, 0; half at 3.12 Å, half at 4.71 Å and 1/3 at 5.65 Å, +4.2; half at 3.12 Å, all at 4.71 Å and 1/3 at 5.65 Å, +4.8; all at 3.12 Å, all at 4.71 Å and 1/3 at 5.65 Å, +17.8. With each relaxed and with the full k-points, this state lies 7.3 meV per Fe below parallel spins. The list leaves out further states, from +7.3 up. In the list, the state at 0 is a metal.", "Parallel spins gain 14.3 meV per Fe by a distortion that changes the crystal's symmetry, to which an opposed order led, and the comparison allows for that.", "This order shifts atoms by up to 0.02 Å, which is averaged out in the structure above. Before that averaging, Fe has 6 O at 2.03 to 2.14 Å.", "Band gap (r²SCAN): 0.35 eV, direct. That is in the zone of the magnetic cell, which is 4 times as large as the crystal's primitive cell and folds its bands."]}, "run_times": {"this_calculation": ["VASP, r²SCAN single point, 7 runs (12 atoms, light settings): from 2.8 min (36 k-points, spin-polarised) to 8.8 min (120 k-points, spin-polarised) on 4 vCPUs (Intel Xeon), summing to 47 min.", "VASP, r²SCAN single point, 21 runs (spin-polarised): from 8.1 min (24 atoms, 54 k-points, light settings) to 5.2 h (24 atoms, 96 k-points) on 16 vCPUs, summing to 15 h.", "The learned potential PET-OMat, finite-difference Hessian to precondition DFT's relaxation, 5 runs: from 9 s (24 atoms) to 14 s (48 atoms) on 4 vCPUs, summing to 54 s.", "VASP, r²SCAN relaxation (12 atoms, 72 k-points, spin-polarised, 4 steps): 17 min on 16 vCPUs (AMD EPYC).", "VASP, r²SCAN relaxation, 4 runs (spin-polarised): from 82 min (48 atoms, 48 k-points, 2 steps) to 3.3 h (24 atoms, 40 k-points, 9 steps) on 32 vCPUs (AMD EPYC), summing to 8.2 h.", "VASP, r²SCAN single point with band energies (48 atoms, 48 k-points, bands at 113 k-points, spin-polarised): 4.5 h on 32 vCPUs (AMD EPYC).", "Together these used 646 vCPU-hours."]}}